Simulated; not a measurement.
{"formula": "Y2Ag2Se3S", "space_group": "Cm", "property": "piezoelectric response", "method": {"name": "r²SCAN, from the Berry phases and stresses of strained cells, the Born charges and the vibrations at Γ, at 0 K", "program": "dft", "known_error": "In our tests of r²SCAN on three crystals like wurtzite, d₃₃ was 2 to 20% from the measured one, and a soft crystal's coefficients, or those whose electrons' and atoms' parts largely cancel, can be much further off."}, "notes": ["The coefficients are the independent ones of one domain, in Voigt's notation, with x along a and y in the plane of a and b. e is for a held strain, and d for a free crystal. Both change sign in the inverted crystal.", "The remaining notes are on the crystal's structure and ground state.", "r²SCAN puts Cu's and Ag's filled d levels too high, so such a compound's gap is typically 0.6 to 1.1 eV too narrow, and can close."], "values": {"largest_longitudinal_e_C_per_m2": 0.17, "largest_longitudinal_d_pC_per_N": 2.1, "largest_shear_d_pC_per_N": 9.3, "size_of_hydrostatic_d_pC_per_N": 0.5, "largest_longitudinal_g_mV_m_per_N": 13.8, "largest_thickness_coupling_k2_percent": 0.2, "largest_shear_thickness_coupling_k2_percent": 0.8, "largest_clamped_film_e31f_C_per_m2": 0.4, "largest_harvesting_figure_GPa": 1.1, "e_C_per_m2": {"e11": 0.14, "e12": -0.03, "e13": -0.02, "e15": -0.1, "e24": 0.01, "e26": -0.06, "e31": 0.37, "e32": -0.41, "e33": -0.04, "e35": -0.01}, "d_pC_per_N": {"d11": 1.5, "d12": -0.4, "d13": -0.8, "d15": -3.4, "d24": 0.1, "d26": -2.6, "d31": 4.4, "d32": -4.7, "d33": -0.2, "d35": -0.5}, "elastic_constants_GPa": {"C11": 117, "C12": 29.8, "C13": 43.2, "C22": 115, "C23": 47.2, "C33": 86.6, "C44": 30.0, "C55": 29.0, "C66": 24.2, "C15": -0.7, "C25": -1.2, "C35": -0.9, "C46": -1.2}}, "structure": {"cell": {"a": 9.388, "b": 9.634, "c": 4.229, "beta": 90.67}, "sites": [["Ag", "4b", 0, 0.249, 0], ["Y", "2a", 0.2373, 0, 0.7561], ["Y", "2a", 0.7524, 0, 0.2], ["Se", "2a", 0.4467, 0, 0.2575], ["Se", "4b", 0.248, 0.2977, 0.7051], ["S", "2a", 0.0462, 0, 0.2429]], "relaxed_in": "r²SCAN", "starting_structure": "a calculated one from the Open Quantum Materials Database"}, "ground_state": {"method": "r²SCAN", "program": "dft", "energy_above_hull_meV_per_atom": 11, "magnetic_order": "none"}, "notes_on_the_results": {"notes": ["The longitudinal e is largest in size along (x, y, z) = (0.15, 0.80, 0.58), at −0.17 C/m². Of that, −0.16 comes from the electrons with the atoms held, and −0.01 from the atoms' shifts.", "A plate's most nearly longitudinal thickness vibration has a coupling k² of up to 0.2%, with the plate's normal along (x, y, z) = (0.17, 0.76, 0.63). Along it, the static permittivity with the cell held is 17.2, and the stiffness against stretching is 105 GPa. A shear thickness vibration's k² is up to 0.8%, with the normal along (x, y, z) = (0.74, 0.00, 0.67). Its motion is along (x, y, z) = (−0.59, 0.00, 0.81), with an e of 0.19 C/m² in size and a stiffness at zero field of 28.3 GPa. The static permittivity along that normal is 17.3.", "In a film that its substrate holds in the plane, the transverse coefficient e₃₁,f, which is the charge on its faces for a stretch in the plane, is up to 0.40 C/m² in size, with the film's normal along (x, y, z) = (0.14, 0.00, 0.99). With that normal, e₃₁,f is +0.40 C/m² for a stretch along (x, y, z) = (0.99, 0.00, −0.14), against −0.39 for one across that. Of the +0.40, +0.24 comes from the electrons with the atoms held, and +0.16 from the atoms' shifts, to which the vibration at 218 cm⁻¹ (82% S and 13% Y, by kinetic energy) gives +0.19. The harvesting figure e₃₁,f²/ε is up to 1.1 GPa, with the normal along (x, y, z) = (0.13, 0.00, 0.99), where the film's relative permittivity is 16.9.", "In size, the largest longitudinal d is 2.1 pC/N, along (x, y, z) = (0.27, 0.81, 0.53). The largest voltage coefficient g of a plate with electrodes on its faces, which is d over the free crystal's permittivity, both along its normal, is 13.8 mV m/N, along (x, y, z) = (0.26, 0.81, 0.53). The largest shear coefficient of any cut is 9.3 pC/N in size, with the field along (x, y, z) = (0.18, 0.00, 0.98), and the shear in the plane normal to the field. The hydrostatic coefficient, which is the polarisation that an equal pressure on all sides gives, is 0.5 pC/N in size."]}, "run_times": {"this_property": ["r²SCAN DFPT Γ-point phonons, permittivity and Born charges with their ground state (8 atoms, 135 k-points, further k-points of its own for the field's response): 48 s on 16 vCPUs (AMD EPYC).", "r²SCAN single point with Berry-phase polarisation, 9 runs (8 atoms, 200 k-points): 59 to 93 s each on 4 vCPUs (Intel Xeon), summing to 11 min.", "Together these used 58 vCPU-minutes."]}}